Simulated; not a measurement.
{"formula": "CuC2N8·H2O", "space_group": "C2/c", "property": "band gap and magnetic moments under pressure", "method": {"name": "r²SCAN, from cells of slightly less and more volume with the shape and atoms relaxed, at 0 K", "program": "dft", "known_error": "In our tests of r²SCAN on nine mostly stiff crystals without moments, the gap's dE/d ln V was on average 1.0 eV from the measured one and its dE/dP 7 meV per GPa, though a soft crystal's error per GPa can be many times that, and those tests say nothing of a magnet's slopes."}, "notes": ["The remaining notes are on the crystal's structure and ground state.", "r²SCAN can choose the wrong magnetic order, or give one to a crystal that really has none."], "caution": "Some of these results are doubtful; see the notes after them.", "values": {"gap_slope_with_pressure_meV_per_GPa": -13.0, "gap_slope_with_log_volume_eV": 0.41, "least_direct_gap_slope_with_log_volume_eV": 0.41, "log_moment_slope_with_log_volume": 0.0, "hydrostatic_bulk_modulus_GPa": 31.6}, "structure": {"cell": {"a": 11.21, "b": 7.67, "c": 8.682, "beta": 128.86}, "sites": [["Cu", "4c", 0.25, 0.25, 0], ["C", "8f", 0.0575, 0.068, 0.2359], ["O", "4e", 0, 0.6, 0.25], ["N", "8f", 0.0565, 0.1827, 0.1207], ["N", "8f", 0.1789, 0.0397, 0.8227], ["N", "8f", 0.1802, 0.1411, 0.1393], ["N", "8f", 0.2458, 0.4902, 0.7413], ["H", "8f", 0.0351, 0.4764, 0.6965]], "relaxed_in": "r²SCAN", "starting_structure": "a measured one from the Crystallography Open Database"}, "ground_state": {"method": "r²SCAN", "program": "dft", "energy_above_hull_meV_per_atom": 340, "band_gap_eV": 1.87, "magnetic_order": "antiferromagnetic"}, "notes_on_the_results": {"notes": ["With 2% less and more volume (steps of 0.02 in ln V), and the shape and atoms relaxed, in the same magnetic order, the pressure changes by +0.66 and −0.60 GPa, which is a bulk modulus of 31.6 GPa. Each 1% of volume changes a by 0.01%, b by 0.22% and c by 0.18%, and the angles too.", "The r²SCAN gap changes by −9 meV when squeezed and by +8 meV when stretched, so dE/d ln V is 0.41 eV and dE/dP is −13.0 meV per GPa.", "The gap stays direct, so the least direct gap has nearly the same slope.", "The integral of the spin density's size, which is 0.08 μB per atom, changes by +0.01% when squeezed and by −0.01% when stretched, so d ln m/d ln V is 0.00.", "A slope of under 1 eV in the volume is within the method's error, so even its sign is unsure.", "The remaining notes are on the crystal's structure and ground state.", "Without a U, the gap in r²SCAN of a compound with moments on an open d shell can be several times too narrow."]}, "run_times": {"this_property": ["r²SCAN relaxation in a fixed cell, 7 runs (28 atoms, 150 k-points, spin-polarised): from 49 s (4 steps) to 1.9 min (8 steps) on 16 vCPUs (AMD EPYC), summing to 9.4 min.", "r²SCAN single point with band energies, 3 runs (28 atoms, 150 k-points, spin-polarised): from 31 s (bands at 93 k-points) to 38 s (bands at 95 k-points) on 16 vCPUs (AMD EPYC), summing to 1.8 min.", "Together these used 3.0 vCPU-hours."]}}